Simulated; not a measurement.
{"formula": "Nb2MoCr", "space_group": "Imma", "property": "plasma frequency and Fermi velocity", "method": {"name": "r²SCAN", "program": "The DFT code and BoltzTraP2 26.3.1", "known_error": "In our tests on 28 metals, its plasma frequencies missed the measured ones by 13% in the median and were mostly too high, most of all in the magnets Fe and FeSn, at 1.7 and 2.6 times the measured."}, "notes": ["BoltzTraP2 interpolated the bands from 1972 irreducible k-points. The sums over the Fermi surface are at 300 K, without spin–orbit coupling. The plasma frequency is Drude's, unscreened. All electrons are taken to have one mean free path λ, which isn't calculated. Correlations that make electrons heavier are left out.", "These are the figures of the magnetic order that is given, and can change much with that order.", "The remaining notes are on the crystal's structure and ground state.", "r²SCAN puts the magnetic metals Cr, Fe and Co too low in energy beside many of their compounds, so one that has been made can seem unstable, most of all where that element is among its competing phases.", "r²SCAN can give a metal moments that are too large, or that the real one lacks, and can choose the wrong order."], "structure": {"cell": {"a": 3.162, "b": 4.475, "c": 17.882}, "sites": [["Nb", "4e", 0, 0.25, 0.0586], ["Nb", "4e", 0, 0.25, 0.8186], ["Mo", "4e", 0, 0.25, 0.3119], ["Cr", "4e", 0, 0.25, 0.5599]], "relaxed_in": "r²SCAN", "starting_structure": "a calculated one from the Alexandria database"}, "values": {"plasma_frequency_eV": 5.98, "rms_fermi_velocity_1e5_m_per_s": 5.45, "resistivity_times_mean_free_path_1e-16_ohm_m2": 8.23, "lowest_plasma_frequency_eV": 4.49, "highest_plasma_frequency_eV": 6.87, "resistivity_times_mean_free_path_along_best_axis_1e-16_ohm_m2": 6.41, "resistivity_times_mean_free_path_along_worst_axis_1e-16_ohm_m2": 13.7, "spin_polarisation_of_current_percent": -5}, "ground_state": {"method": "r²SCAN", "program": "dft", "energy_above_hull_meV_per_atom": 111, "magnetic_order": "ferromagnetic"}, "notes_on_the_results": {"notes": ["The plasma frequency is 6.87 eV along a, 6.31 along b and 4.49 along c, with a root mean square of 5.98.", "The resistivity times λ is 6.41 × 10⁻¹⁶ Ω m² along a, 7.36 along b and 13.7 along c, with a harmonic mean of 8.23.", "The mean plasma frequency is 4.11 eV for the majority spin and 4.34 eV for the minority spin, which add in squares. In these sums the two spins have 0.26 and 0.46 states per eV and atom, with root-mean-square velocities of 6.22 and 4.96 × 10⁵ m/s. With one relaxation time, the current's spin polarisation is 5%, in favour of the minority spin."]}, "run_times": {"this_property": ["r²SCAN single point with band energies, 10 runs (8 atoms, 768 k-points, spin-polarised): from 20 s (bands at 320 k-points) to 85 s (bands at 657 k-points) on 16 vCPUs, summing to 6.4 min.", "BoltzTraP2, band interpolation and Boltzmann transport, 4 runs (8 atoms): from 11 s (18 bands, 120 irreducible k-points) to 30 s (19 bands, 1,972 irreducible k-points) on 4 vCPUs (AMD EPYC), summing to 68 s.", "Together these used 1.8 vCPU-hours."]}}